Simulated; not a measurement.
{"formula": "HoPS", "space_group": "Pnma", "property": "phonon spectrum", "method": {"name": "harmonic phonons by finite displacements in r²SCAN", "program": "Our DFT code for the forces and phonopy 4.13 for the interpolation, with our own scripts for the force constants and sums", "known_error": "In our tests of r²SCAN on insulators without moments, the highest optical frequency at Γ, without any longitudinal shift, was typically 1.3% from the measured one (91 crystals) and the entropy at 298 K 1.2% (62), with nine in ten within about 6 and 4%, but one soft polar mode was 30% too low."}, "notes": ["The force constants are from frozen waves at 8 distinct wavevectors, on a superlattice that is at least 10 Å across.", "The LO–TO splitting is from Born charges and ε∞ found by perturbation theory in our DFT code with r²SCAN.", "The sums over the modes are given whether or not the crystal survives to each temperature, and leave out anharmonicity and thermal expansion.", "The sums also lack the part of the 4f electrons that are held in the core.", "An instability between the calculated wavevectors could be missed, as could a weak one to a uniform strain.", "The Debye temperature is that of a Debye spectrum with the same mean frequency, and can lie far from the usual one, which rests on the sound waves.", "The dispersion's lines are in the reciprocal axes of the conventional cell, and run from Γ up to the wave that doubles the primitive cell. A point with * is interpolated, which is least sure for the lowest branches, and can make a real mode imaginary. At ζ = 0 the longitudinal modes have their shift for that direction.", "Wavevectors q are in the reciprocal axes of the conventional cell.", "Our tests of these vibrations against measurement had no crystal with a partly filled 4f shell in the core.", "The remaining notes are on the crystal's structure and ground state.", "Ho is calculated as trivalent, with its 4f electrons held in the core, so their moment and levels are left out. Its PAW file is pslibrary's, regenerated with an added f projector that was set by agreement with VASP."], "caution": "The crystal's structure or ground state is in some doubt; see the notes after the results.", "values": {"has_imaginary_modes": false, "highest_frequency_cm-1": 422, "optical_frequencies_at_gamma_cm-1": [44, 45, 57, 58, 73, 74, 86, 87, 89, 89, 92, 99, 100, 101, 110, 110, 114, 115, 115, 116, 117, 120, 124, 126, 132, 132, 132, 206, 220, 220, 226, 232, 235, 236, 239, 239, 241, 245, 246, 246, 247, 249, 252, 252, 255, 258, 261, 263, 264, 267, 272, 272, 273, 273, 277, 285, 285, 305, 306, 310, 311, 362, 362, 394, 394, 395, 395, 415, 415], "frequencies_at_zone_boundary_cm-1": {"q = (0, 0, 1/2)": [26, 26, 27, 27, 50, 50, 68, 68, 68, 68, 88, 88, 89, 89, 100, 100, 111, 111, 112, 112, 116, 116, 119, 119, 123, 123, 125, 125, 132, 132, 220, 220, 229, 229, 236, 236, 239, 239, 243, 243, 246, 246, 249, 249, 251, 251, 252, 252, 261, 261, 267, 267, 270, 270, 272, 272, 276, 276, 285, 285, 306, 306, 310, 310, 362, 362, 394, 394, 395, 395, 415, 415], "q = (0, 1/2, 0)": [68, 68, 82, 82, 85, 85, 86, 86, 89, 89, 94, 94, 102, 102, 105, 105, 126, 126, 130, 130, 132, 132, 135, 135, 140, 140, 142, 142, 206, 206, 207, 207, 218, 218, 220, 220, 222, 222, 232, 232, 239, 239, 243, 243, 248, 248, 256, 256, 262, 262, 264, 264, 281, 281, 294, 294, 298, 298, 301, 301, 304, 304, 314, 314, 402, 402, 402, 402, 408, 408, 409, 409], "q = (1/2, 0, 0)": [69, 69, 75, 75, 83, 83, 87, 87, 89, 89, 96, 96, 101, 101, 106, 106, 110, 110, 120, 120, 127, 127, 130, 130, 135, 135, 161, 161, 203, 203, 205, 205, 227, 227, 228, 228, 231, 231, 234, 234, 240, 240, 246, 246, 248, 248, 250, 250, 261, 261, 269, 269, 282, 282, 285, 285, 298, 298, 299, 299, 308, 308, 312, 312, 366, 366, 392, 392, 411, 411, 420, 420], "q = (1/2, 0, 1/2)": [71, 71, 75, 75, 76, 76, 88, 88, 94, 94, 96, 96, 101, 101, 104, 104, 110, 110, 121, 121, 127, 127, 129, 129, 136, 136, 160, 160, 203, 203, 206, 206, 227, 227, 229, 229, 230, 230, 236, 236, 236, 236, 247, 247, 250, 250, 252, 252, 261, 261, 268, 268, 283, 283, 284, 284, 298, 298, 298, 298, 308, 308, 312, 312, 366, 366, 392, 392, 411, 411, 420, 420], "q = (0, 1/2, 1/2)": [73, 73, 74, 74, 85, 85, 85, 85, 94, 94, 94, 94, 101, 101, 103, 103, 129, 129, 130, 130, 133, 133, 133, 133, 141, 141, 141, 141, 206, 206, 208, 208, 217, 217, 220, 220, 222, 222, 232, 232, 236, 236, 245, 245, 251, 251, 259, 259, 259, 259, 262, 262, 281, 281, 294, 294, 298, 298, 301, 301, 304, 304, 314, 314, 402, 402, 402, 402, 408, 408, 409, 409], "q = (1/2, 1/2, 1/2)": [85, 85, 85, 85, 94, 94, 94, 94, 97, 97, 97, 97, 101, 101, 101, 101, 154, 154, 154, 154, 160, 160, 160, 160, 177, 177, 177, 177, 201, 201, 201, 201, 217, 217, 217, 217, 231, 231, 231, 231, 242, 242, 242, 242, 251, 251, 251, 251, 268, 268, 268, 268, 275, 275, 275, 275, 309, 309, 309, 309, 326, 326, 326, 326, 400, 400, 400, 400, 419, 419, 419, 419], "q = (1/2, 1/2, 0)": [85, 85, 85, 85, 94, 94, 94, 94, 97, 97, 97, 97, 101, 101, 101, 101, 154, 154, 154, 154, 160, 160, 160, 160, 177, 177, 177, 177, 200, 200, 200, 200, 217, 217, 217, 217, 233, 233, 233, 233, 240, 240, 240, 240, 251, 251, 251, 251, 268, 268, 268, 268, 275, 275, 275, 275, 309, 309, 309, 309, 326, 326, 326, 326, 400, 400, 400, 400, 419, 419, 419, 419]}, "dispersion_cm-1": {"(ζ, 0, 0)": {"ζ = 0": [0, 0, 0, 44, 45, 57, 58, 73, 74, 86, 87, 89, 89, 92, 99, 100, 101, 110, 110, 114, 115, 116, 116, 117, 120, 126, 130, 132, 132, 132, 206, 220, 226, 232, 235, 236, 239, 239, 239, 242, 245, 246, 246, 247, 250, 252, 252, 255, 258, 263, 264, 267, 272, 272, 272, 273, 277, 285, 285, 287, 305, 306, 310, 311, 362, 362, 394, 395, 395, 395, 415, 415], "ζ = 1/4*": [40, 43, 62, 68, 70, 76, 79, 82, 84, 88, 89, 95, 99, 103, 106, 107, 108, 108, 110, 113, 116, 119, 124, 125, 129, 132, 144, 148, 168, 169, 205, 208, 226, 228, 231, 234, 234, 234, 237, 241, 242, 243, 243, 247, 249, 252, 253, 255, 256, 263, 264, 266, 270, 271, 285, 287, 289, 289, 292, 300, 306, 308, 309, 311, 365, 365, 393, 393, 402, 402, 418, 418], "ζ = 1/2": [69, 69, 75, 75, 83, 83, 87, 87, 89, 89, 96, 96, 101, 101, 106, 106, 110, 110, 120, 120, 127, 127, 130, 130, 135, 135, 161, 161, 203, 203, 205, 205, 227, 227, 228, 228, 231, 231, 234, 234, 240, 240, 246, 246, 248, 248, 250, 250, 261, 261, 269, 269, 282, 282, 285, 285, 298, 298, 299, 299, 308, 308, 312, 312, 366, 366, 392, 392, 411, 411, 420, 420]}, "(0, ζ, 0)": {"ζ = 0": [0, 0, 0, 44, 45, 57, 58, 73, 74, 86, 87, 89, 89, 92, 99, 100, 110, 110, 110, 114, 115, 116, 117, 118, 120, 124, 126, 132, 132, 132, 206, 220, 220, 226, 232, 235, 236, 239, 241, 245, 246, 246, 247, 249, 252, 252, 255, 258, 261, 263, 264, 267, 272, 272, 273, 273, 277, 278, 285, 285, 305, 306, 310, 312, 362, 362, 394, 394, 395, 395, 415, 415], "ζ = 1/4*": [40, 47, 62, 71, 72, 80, 80, 83, 87, 88, 88, 92, 100, 102, 103, 107, 107, 111, 114, 122, 122, 126, 128, 130, 131, 132, 132, 134, 163, 165, 206, 208, 219, 221, 226, 227, 233, 234, 235, 238, 244, 245, 245, 248, 249, 252, 255, 256, 257, 260, 268, 269, 275, 276, 278, 280, 286, 293, 298, 301, 302, 303, 313, 313, 378, 379, 399, 399, 401, 401, 415, 416], "ζ = 1/2": [68, 68, 82, 82, 85, 85, 86, 86, 89, 89, 94, 94, 102, 102, 105, 105, 126, 126, 130, 130, 132, 132, 135, 135, 140, 140, 142, 142, 206, 206, 207, 207, 218, 218, 220, 220, 222, 222, 232, 232, 239, 239, 243, 243, 248, 248, 256, 256, 262, 262, 264, 264, 281, 281, 294, 294, 298, 298, 301, 301, 304, 304, 314, 314, 402, 402, 402, 402, 408, 408, 409, 409]}, "(0, 0, ζ)": {"ζ = 0": [0, 0, 0, 44, 45, 57, 58, 73, 74, 86, 87, 89, 89, 92, 99, 100, 101, 110, 110, 114, 115, 115, 117, 117, 120, 124, 126, 132, 132, 132, 220, 220, 226, 232, 235, 236, 239, 239, 241, 245, 245, 246, 246, 249, 252, 252, 253, 255, 258, 261, 263, 267, 272, 272, 273, 273, 274, 277, 285, 285, 305, 306, 310, 311, 362, 362, 394, 394, 395, 395, 415, 415], "ζ = 1/4*": [13, 14, 26, 38, 38, 62, 62, 71, 73, 74, 87, 88, 89, 89, 100, 101, 109, 110, 111, 114, 115, 116, 117, 118, 120, 125, 125, 130, 132, 132, 220, 220, 227, 231, 235, 236, 239, 239, 242, 244, 246, 246, 247, 249, 252, 252, 252, 253, 259, 263, 264, 268, 271, 272, 272, 273, 275, 277, 285, 285, 305, 306, 310, 311, 362, 362, 394, 394, 395, 395, 414, 414], "ζ = 1/2": [26, 26, 27, 27, 50, 50, 68, 68, 68, 68, 88, 88, 89, 89, 100, 100, 111, 111, 112, 112, 116, 116, 119, 119, 123, 123, 125, 125, 132, 132, 220, 220, 229, 229, 236, 236, 239, 239, 243, 243, 246, 246, 249, 249, 251, 251, 252, 252, 261, 261, 267, 267, 270, 270, 272, 272, 276, 276, 285, 285, 306, 306, 310, 310, 362, 362, 394, 394, 395, 395, 415, 415]}}, "density_of_states": {"bin_width_cm-1": 25, "percent_of_modes": [0, 1, 3, 13, 9, 9, 4, 1, 7, 15, 11, 7, 8, 0, 1, 4, 6]}, "mean_frequency_cm-1": 214, "mean_frequency_by_element_cm-1": {"Ho": 112, "P": 271, "S": 260}, "debye_temperature_of_the_mean_frequency_K": 411, "widest_gap_cm-1": 36, "branch_groups": [{"branches": 64, "range_cm-1": [0, 326], "kinetic_energy_percent": {"Ho": 37, "S": 37, "P": 25}}, {"branches": 8, "range_cm-1": [362, 422], "kinetic_energy_percent": {"P": 100}}], "zero_point_energy_meV_per_atom": 39.8, "vibrational_free_energy_meV_per_atom": {"50 K": 39, "100 K": 37, "200 K": 22, "298 K": -3, "600 K": -122, "1000 K": -337}, "vibrational_entropy_J_per_K_mol_atoms": {"50 K": 2.4, "100 K": 8.5, "200 K": 20.1, "298 K": 28.7, "600 K": 45.2, "1000 K": 57.7}, "isochoric_heat_capacity_J_per_K_mol_atoms": {"50 K": 5.3, "100 K": 12.8, "200 K": 20.1, "298 K": 22.5, "600 K": 24.3, "1000 K": 24.7}, "isochoric_specific_heat_at_298_K_J_per_g_K": 0.296, "mean_on_site_force_constant_N_per_m": {"Ho": 140, "P": 153, "S": 132}, "rms_displacement_along_one_axis_at_298_K_Å": {"Ho": 0.072, "P": 0.081, "S": 0.073}, "rms_displacement_along_one_axis_at_0_K_Å": {"Ho": 0.032, "P": 0.049, "S": 0.047}, "rms_displacement_by_axis_at_298_K_Å": {"Ho": {"a": 0.069, "b": 0.068, "c": 0.079}, "P": {"a": 0.084, "b": 0.08, "c": 0.08}, "S": {"a": 0.072, "b": 0.071, "c": 0.077}}}, "structure": {"cell": {"a": 5.332, "b": 5.298, "c": 16.621}, "sites": [["Ho", "4c", 0.0126, 0.25, 0.1465], ["Ho", "4c", 0.4853, 0.25, 0.8619], ["P", "8d", 0.2066, 0.5372, 0.9973], ["S", "4c", 0.0091, 0.25, 0.3158], ["S", "4c", 0.4866, 0.25, 0.689]], "relaxed_in": "r²SCAN", "starting_structure": "a calculated one from the Materials Project"}, "ground_state": {"method": "r²SCAN", "program": "our DFT code", "energy_above_hull_meV_per_atom": 0, "magnetic_order_without_4f_moments": "none"}, "notes_on_the_results": {"notes": ["The optical frequencies at Γ are without the shift of the longitudinal modes, which takes none above the highest.", "The zone's boundary is listed only where a wave doubles the cell. The softest mode there has 75% of its kinetic energy on Ho, 14% on S and 11% on P, and moves the atoms mostly along b.", "The remaining notes are on the crystal's structure and ground state.", "In r²SCAN, a gap as narrow as this crystal's is often half the real one, or less."]}, "run_times": {"this_property": ["Our DFT code, r²SCAN single point, 94 runs: from 21 s (24 atoms, 128 k-points) to 1.8 min (48 atoms, 64 k-points) on 16 vCPUs (AMD EPYC), summing to 1.8 h.", "Our DFT code, r²SCAN DFPT permittivity and Born charges with their ground state (24 atoms, 100 k-points, 1,536-point k-mesh for the field's response in a reduced basis): 12 min on 16 vCPUs (AMD EPYC).", "phonopy, phonon spectrum and thermal properties from given force constants (24 atoms): 3 s on 4 vCPUs (AMD EPYC).", "phonopy, phonon density of states from given force constants (24 atoms): 2 s on 4 vCPUs (AMD EPYC).", "phonopy, phonon dispersion from given force constants (24 atoms): 2 s on 4 vCPUs (AMD EPYC).", "Together these used 32 vCPU-hours."]}}